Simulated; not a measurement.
{"formula": "AgZnAsS3", "space_group": "Cc", "property": "Seebeck coefficient against doping and temperature", "of": {"carriers": "electrons"}, "method": {"name": "Boltzmann equation at a constant relaxation time, on HSE06's bands with spin–orbit coupling, as our own script fitted them to its levels and r²SCAN's", "program": "The DFT code and BoltzTraP2 26.3.1", "known_error": "In our only tests with gaps over 1 eV in r²SCAN, on three oxides and TiCoSb, whose gaps reach 2.2 eV, it fell short of all 14 measured coefficients, typically by a third."}, "notes": ["BoltzTraP2 interpolated the bands from 389 k-points that symmetry leaves distinct, and misses further points near the edges by about 3 meV.", "Each mass is that of one parabolic band with as many electrons and the same conductivity or Seebeck coefficient.", "The values without an axis are for grains of all orientations side by side. In so low a symmetry the axes are the conductivity's principal ones, which are found anew at each doping and temperature.", "While one sign of carrier conducts, the coefficient depends on how the relaxation time changes with energy, and not on its length. The second set of values has scattering in proportion to the density of states, which in doped crystals missed measurements by more, nearly always falling short, and sometimes had the wrong sign.", "Doping only moves the Fermi level in the static crystal's bands, which is crude at 10²¹ per cm³. Phonon drag and polarons are left out, and whether the crystal can be so doped or so heated isn't calculated.", "The remaining notes are on the crystal's structure and ground state.", "r²SCAN puts Cu's and Ag's filled d levels too high, so such a compound's gap is typically 0.6 to 1.1 eV too narrow, and can close."], "structure": {"cell": {"a": 6.578, "b": 11.089, "c": 7.619, "beta": 115.04}, "sites": [["Ag", "4a", 0, 0.0425, 0], ["Zn", "4a", 0.0293, 0.2865, 0.5298], ["As", "4a", 0.4974, 0.1364, 0.5012], ["S", "4a", 0.379, 0.3708, 0.1547], ["S", "4a", 0.423, 0.2706, 0.7038], ["S", "4a", 0.4261, 0.0338, 0.1248]], "relaxed_in": "r²SCAN", "starting_structure": "a calculated one from the Alexandria database"}, "values": {"net_doping_per_cm3": [1e+18, 1e+19, 1e+20, 1e+21], "seebeck_coefficient_microvolt_per_K": {"300 K": [-527, -338, -191, -83], "600 K": [-685, -488, -298, -133], "900 K": [-746, -547, -351, -166]}, "seebeck_coefficient_with_scattering_by_density_of_states_microvolt_per_K": {"300 K": [-396, -203, -50, -29], "600 K": [-540, -343, -162, -55], "900 K": [-627, -430, -238, -88]}, "seebeck_coefficient_by_axis_microvolt_per_K": {"best conducting": {"300 K": [-520, -331, -188, -85], "600 K": [-683, -486, -298, -134], "900 K": [-746, -548, -352, -167]}, "second": {"300 K": [-509, -320, -177, -83], "600 K": [-676, -478, -291, -131], "900 K": [-740, -542, -347, -163]}, "third": {"300 K": [-585, -392, -219, -79], "600 K": [-702, -504, -309, -132], "900 K": [-752, -553, -356, -168]}}, "conductivity_over_relaxation_time_1e18_per_ohm_m_s": {"300 K": [0.042, 0.41, 3.5, 27], "600 K": [0.03, 0.3, 2.9, 24], "900 K": [0.024, 0.24, 2.3, 20]}, "conductivity_over_relaxation_time_by_axis_1e18_per_ohm_m_s": {"best conducting": {"300 K": [0.058, 0.57, 4.8, 37], "600 K": [0.04, 0.4, 3.8, 32], "900 K": [0.032, 0.32, 3.1, 27]}, "second": {"300 K": [0.045, 0.44, 3.5, 25], "600 K": [0.029, 0.29, 2.7, 22], "900 K": [0.022, 0.22, 2.2, 18]}, "third": {"300 K": [0.022, 0.22, 2.3, 20], "600 K": [0.021, 0.21, 2.0, 18], "900 K": [0.017, 0.17, 1.7, 15]}}, "fermi_level_above_the_conduction_band_bottom_eV": {"300 K": [-0.08, -0.02, 0.06, 0.17], "600 K": [-0.25, -0.13, -0.01, 0.15], "900 K": [-0.46, -0.28, -0.1, 0.11]}, "conductivity_mass_in_electron_masses": {"300 K": [0.67, 0.69, 0.8, 1.0], "600 K": [0.94, 0.95, 0.98, 1.2], "900 K": [1.2, 1.2, 1.2, 1.4]}, "seebeck_mass_in_electron_masses": {"300 K": [1.3, 1.4, 1.9, 2.9], "600 K": [2.2, 2.2, 2.3, 2.6], "900 K": [2.3, 2.4, 2.4, 2.4]}, "highest_power_factor_over_relaxation_time_1e10_W_per_m_K2_s": {"300 K": 19, "600 K": 43, "900 K": 56}, "doping_at_that_power_factor_per_cm3": {"300 K": 8e+20, "600 K": 7e+20, "900 K": 9e+20}, "seebeck_coefficient_at_that_power_factor_microvolt_per_K": {"300 K": -92, "600 K": -156, "900 K": -175}, "with_a_coefficient_of_at_least_100_microvolt_per_K": {"highest_power_factor_over_relaxation_time_1e10_W_per_m_K2_s": {"300 K": 19}, "doping_at_that_power_factor_per_cm3": {"300 K": 7e+20}, "seebeck_coefficient_at_that_power_factor_microvolt_per_K": {"300 K": -100}}, "gap_of_these_bands_eV": 2.87}, "ground_state": {"method": "r²SCAN", "program": "dft", "energy_above_hull_meV_per_atom": 35, "magnetic_order": "none"}, "notes_on_the_results": {"notes": ["The bands are r²SCAN's, corrected by a fit to HSE06's own levels at 51 k-points. Near the edges the fit misses a point that is left out of it by about 7 meV, on average.", "The bands have a gap of 2.87 eV, against a gap of 2.30 eV in r²SCAN with spin–orbit coupling.", "Within 0.3 eV of their bottom, the conduction bands have minima at Γ (one valley), at a point near k = (0.58, 0, −0.7) (2 valleys, 0.07 eV higher), at a point near k = (0.72, 0, −0.38) (2 valleys, in one spin–orbit branch, 0.13 eV higher), at a point near k = (0.72, 0, −0.38) (2 valleys, in one spin–orbit branch, 0.14 eV higher) and further off at other points. Here k is in the reciprocal axes of the conventional cell. Valleys with a barrier of under 15 meV between them count as one. Where the coupling parts the spins, a valley that is named for a point may lie beside it.", "The highest power factor is sought among the dopings of 10¹⁷ to 10²¹ per cm³ that give the coefficient the carriers' own sign, and leave the Fermi level within 0.5 eV of the gap. At 300 K its coefficient is under 100 μV/K in size, so the carriers' own conduction of heat would leave a poor thermoelectric."]}, "run_times": {"this_property": ["r²SCAN+SOC single point with band energies, 8 runs (12 atoms, 36 k-points): from 14 s (bands at 29 k-points) to 64 s (bands at 79 k-points) on 16 vCPUs, summing to 4.7 min.", "Gaussian-process model of a hybrid's correction to the bands, 4 runs: 2 to 5 s each on 4 vCPUs (AMD EPYC), summing to 13 s.", "HSE06+SOC single point with band energies, 3 runs (12 atoms, 20 k-points, light settings): from 4.1 min (bands at 12 k-points) to 7.5 min (bands at 18 k-points) on 16 vCPUs (Intel Xeon), summing to 17 min.", "BoltzTraP2, band interpolation and Boltzmann transport (12 atoms, 22 bands, 389 irreducible k-points): 9 s on 4 vCPUs (AMD EPYC).", "BoltzTraP2, band interpolation and search for valleys (12 atoms, 22 bands, 389 irreducible k-points): 4 s on 4 vCPUs (AMD EPYC).", "Together these used 5.8 vCPU-hours."]}}